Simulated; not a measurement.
{"formula": "CaAgSb", "space_group": "P2_1/m", "property": "orbital make-up of the electronic states", "method": {"name": "r²SCAN+rVV10, with Löwdin's projections of the states", "program": "our DFT code", "known_error": "In our tests on 61 crystals, our DFT code and VASP agreed within 0.05 eV on a centre and 1 point on a share nine times in ten, but another choice of orbitals often changes a share by 10 to 60% of itself, and typically moves a centre by 0.1 eV, or by 0.3 for an early metal's d and 0.7 for a metal's p."}, "notes": ["Our DFT code projects the states on free atoms' orbitals, made orthogonal by Löwdin's method, and our own script averages over energy, so counts and shares are approximate.", "A shell's centre is the mean energy of the middle 80% of its filled states, over all its element's atoms, and its marks are the means around their 10% and 90% points. Its count includes its share of the bonds, so a formally empty shell has one too.", "Energies are from the valence-band top, and states are counted down to −12 eV, or −17 for Sb 5s and Sb 5p. A shell may have gaps between its marks, so its centre is a mean and needn't be a level. Weight in a distant band can pull a mark far out, and the centre too.", "The shares of the highest filled and the lowest empty state are means over any states that are degenerate with them. Those within 0.3 eV can differ, since a flatter band nearby can outweigh that state.", "The rest of the states lies in shells that aren't named, such as most elements' outer s, or in no orbital, as between the atoms. Most metals' empty p shells aren't projected on, so their neighbours' counts and shares take in part of that weight.", "The empty d shell of Ca is projected on for the shares, and not for the counts.", "The d shell of Ca is wide enough to take in part of the neighbours' states, so its weight in the filled states can be too high.", "These states are calculated without spin–orbit coupling, which would split Sb 5p."], "caution": "The crystal's structure or ground state is in some doubt; see the notes after the results.", "structure": {"cell": {"a": 7.518, "b": 4.55, "c": 12.864, "beta": 89.92}, "sites": [["Ca", "2e", 0.0224, 0.25, 0.1276], ["Ca", "2e", 0.1687, 0.25, 0.4215], ["Ca", "2e", 0.5238, 0.25, 0.2012], ["Ag", "2e", 0.1457, 0.25, 0.7098], ["Ag", "2e", 0.5013, 0.25, 0.5881], ["Ag", "2e", 0.6405, 0.25, 0.9568], ["Sb", "2e", 0.2563, 0.25, 0.9237], ["Sb", "2e", 0.7466, 0.25, 0.4097], ["Sb", "2e", 0.7648, 0.25, 0.748]], "relaxed_in": "r²SCAN+rVV10", "starting_structure": "a calculated one from the Alexandria database"}, "values": {"filled_shells": {"Ag 4d": {"electrons_per_atom": 9.9, "centre_eV": -5.45, "lower_mark_eV": -6.0, "upper_mark_eV": -4.3}, "Sb 5s": {"electrons_per_atom": 1.7, "centre_eV": -10.03, "lower_mark_eV": -10.6, "upper_mark_eV": -6.2}, "Sb 5p": {"electrons_per_atom": 4.6, "centre_eV": -2.98, "lower_mark_eV": -5.8, "upper_mark_eV": -1.4}}, "shares_within_0.3_eV_of_the_valence_band_top_percent": {"Sb 5p": 72, "Ag 4d": 12, "Ca 3d": 12, "the rest": 3}, "shares_within_0.3_eV_of_the_conduction_band_bottom_percent": {"Ca 3d": 56, "Sb 5p": 8, "Sb 5s": 4, "Ag 4d": 2, "the rest": 30}, "shares_of_the_highest_filled_state_percent": {"Sb 5p": 79, "Ag 4d": 13, "Ca 3d": 7, "the rest": 1}, "shares_of_the_lowest_empty_state_percent": {"Ca 3d": 54, "Sb 5p": 6, "Sb 5s": 6, "Ag 4d": 3, "the rest": 31}}, "ground_state": {"method": "r²SCAN+rVV10", "program": "our DFT code", "energy_above_hull_meV_per_atom": 0, "magnetic_order": "none"}, "notes_on_the_results": {"notes": ["The remaining notes are on the crystal's structure and ground state.", "The ground state's band edges weren't searched for again with spin–orbit coupling, so its gap with that may be too wide.", "In r²SCAN+rVV10, a gap as narrow as this crystal's is often half the real one, or less."]}, "run_times": {"this_property": ["Our DFT code, r²SCAN+rVV10 single point with density of states, 2 runs (18 atoms, 84 k-points, 480-point k-mesh for the density of states): 55 to 91 s each on 16 vCPUs.", "Of these, the runs added for the analysis of the shells (methods run: r²SCAN+rVV10) used 15 vCPU-minutes.", "Of these, the runs added for the analysis of the band edges (methods run: r²SCAN+rVV10) used 24 vCPU-minutes.", "A calculation may also rest on runs that weren't added for it."]}}